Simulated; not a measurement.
{"stack_from_the_bottom_up": "Rh(111) | PtSi(010)", "subject": "The electrical resistance and the adhesion of a clean, sharp join of two conductors, as at the floor of a via in a chip's wiring.", "series": ["Sharp joins with Rh(111) (what changes is the other conductor, and with it the match of the lattices)", "Sharp joins with PtSi(010) (what changes is the other conductor, and with it the match of the lattices)"], "method": {"structure": "Plane-wave PAW r²SCAN in our DFT code, at 0 K, with a smooth cutoff centred on 570 eV and no spin–orbit coupling. The slab has 164 atoms and 100 Å², with vacuum beyond it and a dipole correction. Its crystals share one plane lattice, at which each bulk was relaxed along the normal. Each lead's outer planes keep that bulk's spacing, and the upper ones move as one block. The rest was relaxed with 8 k-points in the plane and 0.2 eV of Gaussian smearing, without spin.", "search": "The learned potentials PET-MAD-XS and PET-MAD proposed forms, in 360 relaxations and short anneals. Those varied each crystal's translation and twin, and the number of each lead's atoms at its face (by whole formula units), which come from or go to its bulk. 2 of 2 independent searches ended within 0.01 J/m² of PET-MAD's lowest. r²SCAN relaxed 7 forms, and the lowest that kept both leads' crystals whole is given. The faces, their terminations and orientation, and the repeat were chosen, and not searched. The interfaces were kept sharp, so mixing and reaction weren't tried.", "resistance": "Landauer transmission at zero bias between two semi-infinite perfect crystals, from plane-wave PAW DFT in our DFT code, in r²SCAN, PBEsol, LAK (the meta-GGA of Lebeda, Aschebrock and Kümmel) and PBEsol+SOC (with spin–orbit coupling), all on one structure. The junction's potential comes from a slab of 304 atoms, with about 15 Å or more of each crystal, k-points that span 38 Å or more, a Gaussian smearing of 0.1 eV and no search for lower electronic states. Each crystal's potential comes from a bulk run of its own. The plane waves fade out smoothly around 570 eV in r²SCAN, 360 eV in PBEsol, 570 eV in LAK and 360 eV in PBEsol+SOC. The conductance per area, G, is averaged over the electrons' energies at 300 K, with the atoms at rest, and is summed over 56 inequivalent k-points in r²SCAN, on a fixed mesh of 18×6. With G₁ and G₂ the perfect crystals' ballistic conductances, the specific resistance is 1/G − (1/G₁ + 1/G₂)/2, a formula that takes the arriving electrons' directions to be randomised. 1 fΩ m² is 10⁻¹⁵ Ω m².", "adhesion": "The work of adhesion parts two materials. A bare lead is left with a perfect, pure face, for which any atoms come from or go to its bulk. Each half keeps the stack's plane lattice, and was shaken and relaxed by r²SCAN, with no search for reconstructions. The energies are single points with 16 k-points and 0.15 eV of smearing, extrapolated to none, each with a search for lower electronic states, which tries other magnetic orders in r²SCAN only. PBEsol and RPBE use r²SCAN's structures, scaled evenly to their own mean volume of the two leads."}, "checks_and_errors": {"resistance": "This method missed its lab check. On sharp joins of 27 pairs of elemental metals, the main method differed from the resistances measured in cold, mostly sputtered multilayers by a factor of 1.8 on average, with 16 too high, and several off by over threefold. A magnet counted by a quarter of the sum of its two spins' resistances. Without the 4 pairs that mix most in those samples the mean factor was 1.6. Where two pairs' measurements differ by over 75%, it ordered them rightly 83% of the time. Through a layer of h-BN it was many orders of magnitude under the one measurement, whose transferred sheet may not have been in clean contact. We found no usable measurement for a conducting liner, a residue or a compound's join. As a second code, SIESTA with TBtrans repeated 88 of our smaller junctions in PBEsol, on the same structures and by the same formula. Of those, 53 had a liner or residue, and 81 were drawn at random. It gave no result on 2 more. It hadn't finished 2 more. Our DFT code's whole resistance differed from SIESTA's by a median 1.9%, and by at most 17%.", "adhesion": "Works of adhesion missed our lab check, on 12 similar pairs, nearly all with Cu. Clean cells at 0 K differed from the measurements, most of which were made hot, by 99% of their size on average (10 too high).", "our_tests_of_these_stacks": "In 12 stacks, longer leads with refined k-points moved the resistance by under 4%, but by 9% through graphene. In eight, denser k-points moved the work by under 1%. Relaxing 4 Å more of each lead moved the work by up to 3%, and the resistance by up to 4% in six joins and by 5, 9 and 21% through three crystalline films. In 12 joins drawn at random, a search of twice the effort from another seed found a form over 0.01 J/m² lower once, by 0.02 J/m². Another orientation can change both values far more. ", "limits": "A real join is often rough, mixed or contaminated. A small repeat has no widely spaced misfit dislocations, and fixes the crystals' orientation and strain."}, "layers_in_r²SCAN": {"lower Rh": {"crystal": "fcc", "surface_cells": 16, "principal_strains_in_the_plane_percent": [2.2, -2.1], "strain_along_the_normal_percent": -0.1}, "upper PtSi": {"crystal": "MnP type", "axes_of_its_indices_A": [5.6, 3.6, 6.0], "surface_cells": 3, "principal_strains_in_the_plane_percent": [2.1, -2.1], "strain_along_the_normal_percent": -0.1, "least_angle_between_its_closest_rows_and_those_of_the_crystal_below_deg": 8}, "atoms_added_to_the_lower_and_the_upper_lead's_perfect_face": [0, 0]}, "resistance": {"by_method": {"r²SCAN": {"specific_resistance_fOhm_m2": 1.75, "conductance_per_fOhm_m2": 0.3153, "perfect_crystal's_ballistic_conductance_per_fOhm_m2": {"lower Rh": 2.2, "upper PtSi": 0.419}, "percent_of_channels_reflected": {"lower Rh": 85.7, "upper PtSi": 24.8}, "percent_that_must_reflect_for_want_of_a_channel_at_the_same_wavevector_of_this_cell": {"lower Rh": 81.0, "upper PtSi": 0.0}, "change_in_the_resistance_on_every_other_k_point_percent": -2.3}, "PBEsol": {"specific_resistance_fOhm_m2": 1.72, "conductance_per_fOhm_m2": 0.3188, "perfect_crystal's_ballistic_conductance_per_fOhm_m2": {"lower Rh": 2.18, "upper PtSi": 0.422}, "percent_of_channels_reflected": {"lower Rh": 85.4, "upper PtSi": 24.5}, "percent_that_must_reflect_for_want_of_a_channel_at_the_same_wavevector_of_this_cell": {"lower Rh": 81.0, "upper PtSi": 0.0}, "change_in_the_resistance_on_every_other_k_point_percent": -2.1}, "LAK": {"specific_resistance_fOhm_m2": 1.78, "conductance_per_fOhm_m2": 0.3117, "perfect_crystal's_ballistic_conductance_per_fOhm_m2": {"lower Rh": 2.23, "upper PtSi": 0.416}, "percent_of_channels_reflected": {"lower Rh": 86.0, "upper PtSi": 25.1}, "percent_that_must_reflect_for_want_of_a_channel_at_the_same_wavevector_of_this_cell": {"lower Rh": 81.0, "upper PtSi": 0.0}, "change_in_the_resistance_on_every_other_k_point_percent": -2.3}, "PBEsol+SOC": {"specific_resistance_fOhm_m2": 1.86, "conductance_per_fOhm_m2": 0.2971, "perfect_crystal's_ballistic_conductance_per_fOhm_m2": {"lower Rh": 2.14, "upper PtSi": 0.393}, "percent_of_channels_reflected": {"lower Rh": 86.1, "upper PtSi": 24.3}, "percent_that_must_reflect_for_want_of_a_channel_at_the_same_wavevector_of_this_cell": {"lower Rh": 82.0, "upper PtSi": 0.0}, "change_in_the_resistance_on_every_other_k_point_percent": -2.6}}, "range_across_methods_as_percent_of_their_mean": 7.6, "what_it_adds_to_a_via_of_10_by_10_nm_in_r²SCAN_ohm": 17.5, "specific_resistance_if_the_join_scattered_every_electron_at_random_from_r²SCAN's_leads_fOhm_m2": 1.42}, "adhesion": {"lower Rh | upper PtSi": {"work_of_adhesion_J_m2": {"r²SCAN": 3.57, "PBEsol": 3.8, "RPBE": 2.85}, "work_functions_of_the_parted_faces_in_r²SCAN_eV": {"lower half": 5.14, "upper half": 4.98}}}, "with_copper_for_comparison": {"Cu(111) | Rh(111)": {"specific_resistance_fOhm_m2": {"r²SCAN": 0.422, "PBEsol": 0.427, "LAK": 0.418}, "work_of_adhesion_J_m2": {"r²SCAN": 3.27, "PBEsol": 3.48, "RPBE": 2.46}}, "Cu(111) | PtSi(010)": {"specific_resistance_fOhm_m2": {"r²SCAN": 1.2, "PBEsol": 1.18, "LAK": 1.23}, "work_of_adhesion_J_m2": {"r²SCAN": 2.51, "PBEsol": 2.68, "RPBE": 1.79}}}, "bonds_and_charges_in_r²SCAN": {"lower Rh | upper PtSi": {"spacing_of_the_two_first_layers_A": 2.1, "their_ranges_of_heights_A": [0.37, 0.56], "pairs_of_the_two_materials": {"Rh-Si": {"shortest_A": 2.28, "within_3.04_A": {"per_nm2": 18.0, "mean_A": 2.43}}, "Rh-Pt": {"shortest_A": 2.62, "within_3.34_A": {"per_nm2": 18.0, "mean_A": 2.88}}}, "atoms_at_the_interface": {"lower Rh": {"Rh": {"atoms": 16, "mean_bader_charge_e": -0.2, "mean_hirshfeld_moment_muB": -0.02}}, "upper PtSi": {"Si": {"atoms": 6, "mean_bader_charge_e": 1.15, "mean_hirshfeld_moment_muB": 0.0}, "Pt": {"atoms": 6, "mean_bader_charge_e": -0.99, "mean_hirshfeld_moment_muB": 0.0}}}}, "the leads' deeper relaxed planes": {"lower Rh": {"Rh": {"atoms": 32, "mean_bader_charge_e": 0.0, "mean_hirshfeld_moment_muB": -0.06}}, "upper PtSi": {"Si": {"atoms": 18, "mean_bader_charge_e": 1.24, "mean_hirshfeld_moment_muB": 0.0}, "Pt": {"atoms": 18, "mean_bader_charge_e": -1.13, "mean_hirshfeld_moment_muB": 0.0}}}, "net_bader_charge_e_per_nm2": {"lower Rh": -3.0, "upper PtSi": 3.0}}, "notes": ["r²SCAN found moments of up to 0.4 μB in the stack and 0.4 μB in the lower half, counting the slab's far faces. The other methods' single points lost them, so those moments may be an artefact of r²SCAN."], "structure": {"about": "The relaxed slab. Its first 32 atoms and its next 36 are perfect crystal, which the lower and the upper lead continue.", "cell_A": [[5.4957, 0.0, 0.0], [0.0, 18.2368, 0.0], [0.0, 0.0, 36.0]], "atoms_A": [["Rh", 0.0, 2.951, 8.693], ["Rh", 4.122, 5.23, 8.693], ["Rh", 2.748, 7.51, 8.693], ["Rh", 1.374, 9.789, 8.693], ["Rh", 0.0, 12.069, 8.693], ["Rh", 4.122, 14.349, 8.693], ["Rh", 2.748, 16.628, 8.693], ["Rh", 1.374, 0.671, 8.693], ["Rh", 2.748, 2.951, 8.693], ["Rh", 1.374, 5.23, 8.693], ["Rh", 0.0, 7.51, 8.693], ["Rh", 4.122, 9.789, 8.693], ["Rh", 2.748, 12.069, 8.693], ["Rh", 1.374, 14.349, 8.693], ["Rh", 0.0, 16.628, 8.693], ["Rh", 4.122, 0.671, 8.693], ["Rh", 4.122, 3.688, 6.5], ["Rh", 2.748, 5.968, 6.5], ["Rh", 1.374, 8.247, 6.5], ["Rh", 0.0, 10.527, 6.5], ["Rh", 4.122, 12.807, 6.5], ["Rh", 2.748, 15.086, 6.5], ["Rh", 1.374, 17.366, 6.5], ["Rh", 0.0, 1.409, 6.5], ["Rh", 1.374, 3.688, 6.5], ["Rh", 0.0, 5.968, 6.5], ["Rh", 4.122, 8.247, 6.5], ["Rh", 2.748, 10.527, 6.5], ["Rh", 1.374, 12.807, 6.5], ["Rh", 0.0, 15.086, 6.5], ["Rh", 4.122, 17.366, 6.5], ["Rh", 2.748, 1.409, 6.5], ["Si", 3.277, 11.885, 24.609], ["Si", 3.277, 17.964, 24.609], ["Si", 3.277, 5.806, 24.609], ["Si", 0.529, 13.933, 24.609], ["Si", 0.529, 1.775, 24.609], ["Si", 0.529, 7.854, 24.609], ["Pt", 4.289, 9.527, 24.609], ["Pt", 4.289, 15.606, 24.609], ["Pt", 4.289, 3.448, 24.609], ["Pt", 1.541, 10.212, 24.609], ["Pt", 1.541, 16.291, 24.609], ["Pt", 1.541, 4.134, 24.609], ["Si", 5.24, 10.894, 26.413], ["Si", 5.24, 16.973, 26.413], ["Si", 5.24, 4.815, 26.413], ["Si", 2.492, 8.846, 26.413], ["Si", 2.492, 14.925, 26.413], ["Si", 2.492, 2.767, 26.413], ["Pt", 4.229, 13.252, 26.413], ["Pt", 4.229, 1.094, 26.413], ["Pt", 4.229, 7.173, 26.413], ["Pt", 1.481, 12.567, 26.413], ["Pt", 1.481, 0.409, 26.413], ["Pt", 1.481, 6.488, 26.413], ["Si", 3.277, 11.885, 28.217], ["Si", 3.277, 17.964, 28.217], ["Si", 3.277, 5.806, 28.217], ["Si", 0.529, 13.933, 28.217], ["Si", 0.529, 1.775, 28.217], ["Si", 0.529, 7.854, 28.217], ["Pt", 4.289, 9.527, 28.217], ["Pt", 4.289, 15.606, 28.217], ["Pt", 4.289, 3.448, 28.217], ["Pt", 1.541, 10.212, 28.217], ["Pt", 1.541, 16.291, 28.217], ["Pt", 1.541, 4.134, 28.217], ["Rh", 4.188, 0.767, 15.466], ["Rh", 2.741, 3.032, 15.213], ["Rh", 1.37, 5.329, 15.195], ["Rh", 5.415, 7.571, 15.259], ["Rh", 4.089, 9.908, 15.143], ["Rh", 2.671, 12.126, 15.279], ["Rh", 1.42, 14.43, 15.272], ["Rh", -0.002, 16.701, 15.216], ["Rh", 1.449, 0.705, 15.476], ["Rh", 0.065, 3.048, 15.222], ["Rh", 4.182, 5.265, 15.307], ["Rh", 2.748, 7.587, 15.499], ["Rh", 1.338, 9.836, 15.17], ["Rh", 5.476, 12.138, 15.515], ["Rh", 4.125, 14.396, 15.201], ["Rh", 2.794, 16.677, 15.209], ["Rh", 2.75, 1.468, 13.107], ["Rh", 1.389, 3.763, 13.029], ["Rh", 5.479, 6.052, 13.045], ["Rh", 4.087, 8.324, 13.037], ["Rh", 2.721, 10.597, 13.025], ["Rh", 1.351, 12.899, 13.061], ["Rh", 5.49, 15.155, 13.051], ["Rh", 4.131, 17.46, 13.061], ["Rh", 0.025, 1.468, 13.086], ["Rh", 4.118, 3.736, 13.052], ["Rh", 2.767, 6.049, 13.057], ["Rh", 1.361, 8.292, 13.056], ["Rh", -0.001, 10.604, 13.04], ["Rh", 4.113, 12.856, 13.075], ["Rh", 2.758, 15.148, 13.009], ["Rh", 1.384, 17.434, 13.078], ["Rh", 1.379, 2.217, 10.869], ["Rh", 5.489, 4.49, 10.86], ["Rh", 4.12, 6.776, 10.858], ["Rh", 2.728, 9.054, 10.859], ["Rh", 1.356, 11.341, 10.852], ["Rh", 5.482, 13.615, 10.865], ["Rh", 4.13, 15.904, 10.85], ["Rh", 2.747, 18.176, 10.872], ["Rh", 4.125, 2.205, 10.875], ["Rh", 2.755, 4.495, 10.856], ["Rh", 1.375, 6.764, 10.857], ["Rh", -0.003, 9.054, 10.847], ["Rh", 4.11, 11.33, 10.854], ["Rh", 2.747, 13.609, 10.859], ["Rh", 1.372, 15.893, 10.863], ["Rh", 0.005, 18.179, 10.872], ["Si", 3.835, 11.636, 17.179], ["Si", 3.045, 18.014, 17.23], ["Si", 2.915, 5.873, 17.139], ["Si", 0.175, 13.87, 17.147], ["Si", 0.271, 1.704, 17.212], ["Si", 1.102, 8.107, 17.144], ["Pt", 4.481, 9.281, 17.661], ["Pt", 4.082, 15.72, 17.569], ["Pt", 4.103, 3.535, 17.566], ["Pt", 1.734, 10.445, 17.695], ["Pt", 1.349, 16.17, 17.553], ["Pt", 1.339, 4.036, 17.58], ["Si", 5.377, 10.872, 19.219], ["Si", 5.199, 16.99, 19.188], ["Si", 5.221, 4.844, 19.193], ["Si", 2.641, 8.852, 19.219], ["Si", 2.48, 14.89, 19.194], ["Si", 2.446, 2.747, 19.186], ["Pt", 4.303, 13.136, 19.098], ["Pt", 4.202, 1.065, 19.182], ["Pt", 4.318, 7.063, 19.392], ["Pt", 1.567, 12.676, 19.391], ["Pt", 1.454, 0.444, 19.144], ["Pt", 1.555, 6.601, 19.09], ["Si", 3.318, 11.894, 20.98], ["Si", 3.242, 17.966, 20.974], ["Si", 3.254, 5.766, 21.032], ["Si", 0.507, 13.972, 21.033], ["Si", 0.496, 1.77, 20.966], ["Si", 0.572, 7.841, 20.976], ["Pt", 4.345, 9.553, 21.047], ["Pt", 4.251, 15.612, 21.011], ["Pt", 4.252, 3.44, 21.046], ["Pt", 1.598, 10.18, 21.036], ["Pt", 1.504, 16.302, 21.03], ["Pt", 1.503, 4.124, 21.005], ["Si", 5.266, 10.908, 22.83], ["Si", 5.235, 16.979, 22.806], ["Si", 5.242, 4.813, 22.81], ["Si", 2.513, 8.831, 22.829], ["Si", 2.492, 14.928, 22.806], ["Si", 2.484, 2.761, 22.806], ["Pt", 4.243, 13.254, 22.791], ["Pt", 4.225, 1.072, 22.797], ["Pt", 4.248, 7.159, 22.823], ["Pt", 1.5, 12.579, 22.823], ["Pt", 1.476, 0.43, 22.79], ["Pt", 1.494, 6.484, 22.79]]}, "run_times": ["r²SCAN relaxation of a bulk crystal, in our DFT code (1 atoms): 7 s on 8 vCPUs (AMD EPYC).", "r²SCAN relaxation of a bulk crystal, in our DFT code (8 atoms): 27 s on 16 vCPUs (AMD EPYC).", "r²SCAN relaxation of the bulk crystals on their common plane lattice, in our DFT code (8 atoms): 56 s on 16 vCPUs (AMD EPYC).", "search for the stack's forms with the learned potentials PET-MAD-XS and PET-MAD, 2 runs (164 atoms): 741 to 1,380 s each on 16 vCPUs (AMD EPYC).", "r²SCAN relaxation of the stack, in our DFT code, 7 runs (163 to 168 atoms): 33 to 50 s each on one H100.", "r²SCAN single point of a strained bulk crystal, in our DFT code, 2 runs (1 to 8 atoms): 62 to 87 s each on 16 vCPUs (Intel Xeon).", "r²SCAN single point, in our DFT code, 3 runs (80 to 164 atoms): 92 to 208 s each on one H100.", "r²SCAN relaxation of one of the parted halves, in our DFT code, 2 runs (80 to 84 atoms): 354 to 450 s each on 16 vCPUs (Intel Xeon).", "r²SCAN single point, in our DFT code, in which at least one calculation stopped for want of memory: 645 s on 16 vCPUs (AMD EPYC).", "r²SCAN relaxation of one of the parted halves, in our DFT code (80 atoms): 25 s on one H100.", "PBEsol relaxation of a bulk crystal, in our DFT code, 2 runs (1 to 8 atoms): 8 to 21 s each on 16 vCPUs (AMD EPYC).", "PBEsol single point, in our DFT code, 3 runs (80 to 164 atoms): 23 to 39 s each on one H100.", "RPBE relaxation of a bulk crystal, in our DFT code, 2 runs (1 to 8 atoms): 7 to 25 s each on 16 vCPUs (AMD EPYC).", "RPBE single point, in our DFT code, 2 runs (80 to 164 atoms): 23 to 42 s each on one H100.", "r²SCAN single point, in our DFT code (84 atoms): 954 s on 16 vCPUs (AMD EPYC).", "PBEsol single point, in our DFT code, in which at least one calculation stopped for want of memory: 448 s on 16 vCPUs (AMD EPYC).", "RPBE single point, in our DFT code (84 atoms): 1,185 s on 16 vCPUs (Intel Xeon).", "r²SCAN transmission in our DFT code (304 atoms): 323 s on one H100.", "PBEsol transmission in our DFT code (304 atoms): 174 s on one H100.", "LAK transmission in our DFT code (304 atoms): 318 s on one H100.", "PBEsol+SOC transmission in our DFT code (304 atoms): 2,023 s on one H100."]}